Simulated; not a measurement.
{"formula": "La3Ag4Sn4", "space_group": "Immm", "property": "electric field gradients and quadrupole couplings", "method": {"name": "r²SCAN", "program": "dft", "known_error": "In our tests on 74 crystals, 83 quadrupole couplings of various elements lay typically 10% from the measured ones, and within 25% four times in five, though small ones can be far off."}, "notes": ["The gradients are for atoms at rest. Vzz is the tensor's principal value of largest size. A coupling is the size of eQVzz/h, for the isotope's tabulated quadrupole moment Q (Stone, IAEA, INDC(NDS)-0833, 2021). A site's number counts its element's sites in the structure's order.", "Spin–orbit coupling is left out, which can move the gradients at and beside Sn. In our tests it moved some heavy elements' by next to nothing, and Bi's in Bi₂Se₃ by over half."], "caution": "Some of these results are doubtful; see the notes after them.", "values": {"sites": {"La1": {"Vzz_1e21_V_per_m2": -4.82, "asymmetry": 0.75, "Vzz_axis": "along b", "isotope": "139La", "quadrupole_coupling_size_MHz": 24.0, "highest_NQR_line_MHz": 4.84}, "La2": {"Vzz_1e21_V_per_m2": 4.81, "asymmetry": 0.31, "Vzz_axis": "along b", "isotope": "139La", "quadrupole_coupling_size_MHz": 23.9, "highest_NQR_line_MHz": 5.08}, "Ag": {"Vzz_1e21_V_per_m2": -2.98, "asymmetry": 0.46}, "Sn1": {"Vzz_1e21_V_per_m2": 11.0, "asymmetry": 0.86}, "Sn2": {"Vzz_1e21_V_per_m2": 11.5, "asymmetry": 0.92}}}, "structure": {"cell": {"a": 4.753, "b": 7.442, "c": 15.787}, "sites": [["La", "2a", 0, 0, 0], ["La", "4j", 0.5, 0, 0.3683], ["Ag", "8l", 0, 0.3088, 0.3317], ["Sn", "4h", 0, 0.1919, 0.5], ["Sn", "4i", 0, 0, 0.2164]], "relaxed_in": "r²SCAN", "starting_structure": "a calculated one from the Materials Project"}, "ground_state": {"method": "r²SCAN", "program": "dft", "energy_above_hull_meV_per_atom": 0, "magnetic_order": "none"}, "notes_on_the_results": {"notes": ["At Ag, Sn1 and Sn2, a coarser mesh of k-points may change the gradient by up to a quarter, or by 0.04 × 10²¹ V/m² where it is small.", "Where the asymmetry is near 1, Vzz's sign and axis say little."]}, "run_times": {"this_property": ["r²SCAN single point with electric field gradients, 2 runs (11 atoms): 13 s (384 k-points) and 22 s (800 k-points) on 16 vCPUs (AMD EPYC)."]}}